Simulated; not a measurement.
{"material": "amorphous Y₀.₈Al₀.₂O₁.₅ on Si", "family": "amorphous insulators on silicon, germanium and other cubic channels", "design": {"channel": "Si", "host": "Y", "guest": "Al", "share": 0.2, "nitrogen": 0}, "what": "one periodic stack of amorphous Y₀.₈Al₀.₂O₁.₅ and Si(001), with two interfaces", "formula": "Al9Y37O85Si88", "method": "A stack is periodic, with two abrupt interfaces on Si(001), and has no native oxide, interlayer, hydrogen or fixed charge. The insulator has just enough extra anions to take the electrons of the faces' cut bonds. The insulator was melted and quenched between the faces by the learned potential PET-MAD, with every mass set to 25 u, under restraints that keep the channel whole, its back bonds free of anions, the anions apart and the film unpolarised. Then r²SCAN relaxed it for up to about eight steps at one k-point, with the channel's inner planes held, and lined up the two sides by the potentials at their atoms. The insulator's edges are medians over 6 cells of the glass alone, which PET-MAD quenched and r²SCAN relaxed. They are from PBE0 with 1/ε∞ of exact exchange, in one snapshot of PET-MAD's zero-point and 300 K vibrations. The channel's edges are HSE06's at r²SCAN's lattice, with the valence edge raised as spin–orbit coupling raises r²SCAN's. The code is our DFT code, but for the channel's lattice and spin–orbit shift and the glass's ε∞, which are VASP's.", "check_against_measurements": {"summary": "This method failed its check, against internal photoemission from one group on 12 channels and photoemission from seven groups on silicon. Between channels, a change in the insulator's conduction edge over the channel's valence edge was 0.68 eV off (root mean square), where 0.5 was allowed and predicting no change gives 0.70. A change of insulator was 0.69 eV off for electrons, against 0.64, and 0.87 for holes, against 0.92. Without silica, both were about twice as far off as predicting no change. Against internal photoemission, the conduction edges of insulators other than silica lay 0.5 eV too low on silicon, on average, and 0.5 eV too high on germanium. Barriers for holes were 0.7 eV too high on average, and Al₂O₃'s and HfO₂'s on silicon 0.9 to 2.3 eV too high. Nine of the alloy channels weren't compared, SiGe among them. The channel's gap, which the barrier for electrons subtracts, is unchecked, as are the density, the permittivity and the bonds.", "properties": {}}, "caveats": ["The potential feels no long-range field, and it sets where the ions near the interface end up, and so the interface's dipole. Melting eight pairs again in r²SCAN moved their mean barriers by up to 0.7 eV, and the standard errors leave that out.", "A stack has a gap if r²SCAN gives it over 0.3 eV at its one k-point. The others are averaged in, and the mean is unsound if they are the majority.", "By our own rule, a cell is partly crystallised if its cations' strongest Bragg peak is over half a perfect crystal's. Glassy ones have 0.15 to 0.4 of it, and some lie between.", "The hybrid's gaps of these glasses can miss those of real films by about 2 eV either way. Silica's is 9.9 eV against a measured 8.9 (Afanas'ev and Stesmans, 2000)."], "against_photoemission": "This very pair wasn't compared. In the check's Y₂O₃ on Si, the insulator's conduction edge over the channel's valence edge is 0.13 eV below the median of 2 series of measurements (whose values span 0.4 eV), and the barrier for holes is 0.14 eV below the median of 2 series of measurements (whose values span 0.8 eV). This design may miss by another amount.", "this_stack": {"electron_barrier_ev": 2.004, "hole_barrier_ev": 2.973, "r2scan_gap_at_one_k_point_ev": 1.212}, "mean_of_all_stacks": {"electron_barrier_ev": 2.044, "hole_barrier_ev": 2.935, "percent_with_a_gap": 80.0}, "partly_crystallised": false, "strongest_bragg_peak_of_the_cations": 0.211, "mean_atom_of_the_channel_faces": {"bonds_to_insulator_anions": 2.0, "bonds_to_insulator_cations": 0.0, "bonds_along_the_face": 0.0, "share_with_under_four_bonds": 0.0}, "largest_force_left_ev_angstrom": 0.043, "quench_ps": 13.8, "structure_from_learned_potential": {"lattice_angstrom": [[10.88, 0.0, 0.0], [0.0, 10.88, 0.0], [0.0, 0.0, 31.166]], "sites_fractional": [["Si", 0.9849, 0.9852, 0.4359], ["Si", 0.2796, 0.27, 0.4379], ["Si", 0.0066, 0.5337, 0.438], ["Si", 0.2366, 0.7219, 0.4381], ["Si", 0.5165, 0.0312, 0.4353], ["Si", 0.7308, 0.2306, 0.4462], ["Si", 0.4746, 0.4851, 0.4337], ["Si", 0.7783, 0.7829, 0.4342], ["Si", 0.1198, 0.3763, 0.3988], ["Si", 0.379, 0.1342, 0.3906], ["Si", 0.1302, 0.8735, 0.3954], ["Si", 0.3686, 0.6216, 0.3895], ["Si", 0.6308, 0.3752, 0.3974], ["Si", 0.8694, 0.1285, 0.3964], ["Si", 0.6269, 0.8849, 0.3933], ["Si", 0.8774, 0.6369, 0.3906], ["Si", 0.999, 0.251, 0.3522], ["Si", 0.2518, 0.0009, 0.3504], ["Si", 0.0063, 0.7559, 0.3481], ["Si", 0.2423, 0.4941, 0.3491], ["Si", 0.5077, 0.2567, 0.349], ["Si", 0.7525, 0.0048, 0.349], ["Si", 0.5013, 0.7521, 0.35], ["Si", 0.7506, 0.5011, 0.3509], ["Si", 0.125, 0.125, 0.3055], ["Si", 0.375, 0.375, 0.3055], ["Si", 0.125, 0.625, 0.3055], ["Si", 0.375, 0.875, 0.3055], ["Si", 0.625, 0.125, 0.3055], ["Si", 0.875, 0.375, 0.3055], ["Si", 0.625, 0.625, 0.3055], ["Si", 0.875, 0.875, 0.3055], ["Si", 0.0, 0.0, 0.2618], ["Si", 0.25, 0.25, 0.2618], ["Si", 0.0, 0.5, 0.2618], ["Si", 0.25, 0.75, 0.2618], ["Si", 0.5, 0.0, 0.2618], ["Si", 0.75, 0.25, 0.2618], ["Si", 0.5, 0.5, 0.2618], ["Si", 0.75, 0.75, 0.2618], ["Si", 0.125, 0.375, 0.2182], ["Si", 0.375, 0.125, 0.2182], ["Si", 0.125, 0.875, 0.2182], ["Si", 0.375, 0.625, 0.2182], ["Si", 0.625, 0.375, 0.2182], ["Si", 0.875, 0.125, 0.2182], ["Si", 0.625, 0.875, 0.2182], ["Si", 0.875, 0.625, 0.2182], ["Si", 0.0, 0.25, 0.1745], ["Si", 0.25, 0.0, 0.1745], ["Si", 0.0, 0.75, 0.1745], ["Si", 0.25, 0.5, 0.1745], ["Si", 0.5, 0.25, 0.1745], ["Si", 0.75, 0.0, 0.1745], ["Si", 0.5, 0.75, 0.1745], ["Si", 0.75, 0.5, 0.1745], ["Si", 0.125, 0.125, 0.1309], ["Si", 0.375, 0.375, 0.1309], ["Si", 0.125, 0.625, 0.1309], ["Si", 0.375, 0.875, 0.1309], ["Si", 0.625, 0.125, 0.1309], ["Si", 0.875, 0.375, 0.1309], ["Si", 0.625, 0.625, 0.1309], ["Si", 0.875, 0.875, 0.1309], ["Si", 0.0048, 0.9967, 0.0864], ["Si", 0.2526, 0.2474, 0.0859], ["Si", 0.9971, 0.5025, 0.0877], ["Si", 0.2555, 0.7471, 0.0888], ["Si", 0.5004, 0.9993, 0.0861], ["Si", 0.7529, 0.2494, 0.0869], ["Si", 0.5038, 0.4987, 0.0862], ["Si", 0.7526, 0.7465, 0.0848], ["Si", 0.1279, 0.3817, 0.0461], ["Si", 0.3782, 0.1246, 0.0398], ["Si", 0.1371, 0.8711, 0.0444], ["Si", 0.3796, 0.6267, 0.0439], ["Si", 0.6347, 0.3798, 0.0418], ["Si", 0.881, 0.1234, 0.0432], ["Si", 0.6231, 0.8695, 0.0419], ["Si", 0.877, 0.6203, 0.039], ["Si", 0.9906, 0.2731, 0.0033], ["Si", 0.2811, 0.9684, 0.9981], ["Si", 0.034, 0.7266, 0.0021], ["Si", 0.2379, 0.5202, 0.0019], ["Si", 0.5276, 0.2379, 0.0001], ["Si", 0.7307, 0.0185, 0.0026], ["Si", 0.4847, 0.7573, 0.9961], ["Si", 0.7771, 0.4727, 0.991], ["O", 0.3911, 0.6051, 0.7068], ["O", 0.3125, 0.3567, 0.6467], ["O", 0.7865, 0.2697, 0.4913], ["O", 0.7706, 0.1323, 0.8529], ["Al", 0.1018, 0.0973, 0.9306], ["O", 0.7327, 0.9459, 0.6175], ["O", 0.243, 0.8649, 0.6991], ["O", 0.679, 0.8496, 0.8275], ["O", 0.7099, 0.3341, 0.6127], ["O", 0.2612, 0.3426, 0.7796], ["O", 0.7687, 0.9764, 0.9541], ["Y", 0.4543, 0.8383, 0.7107], ["Y", 0.1051, 0.4429, 0.8055], ["O", 0.3522, 0.4364, 0.8703], ["Y", 0.4993, 0.0723, 0.539], ["O", 0.7114, 0.7236, 0.4756], ["Al", 0.6724, 0.4987, 0.6122], ["Y", 0.0433, 0.9239, 0.7065], ["O", 0.9484, 0.527, 0.5689], ["Y", 0.5257, 0.4686, 0.9131], ["O", 0.3903, 0.7672, 0.6374], ["Y", 0.6528, 0.1636, 0.9109], ["O", 0.1188, 0.715, 0.5632], ["O", 0.9152, 0.0829, 0.6847], ["Y", 0.8216, 0.3259, 0.6715], ["O", 0.5101, 0.2888, 0.9513], ["O", 0.067, 0.5446, 0.7476], ["O", 0.5224, 0.682, 0.5523], ["O", 0.6413, 0.925, 0.539], ["O", 0.6332, 0.1297, 0.9879], ["O", 0.6088, 0.9854, 0.7437], ["O", 0.1624, 0.0657, 0.5576], ["O", 0.2488, 0.1968, 0.4816], ["O", 0.8662, 0.8188, 0.7115], ["O", 0.0753, 0.2997, 0.5349], ["O", 0.7872, 0.5001, 0.8324], ["O", 0.1671, 0.1683, 0.8852], ["Y", 0.7552, 0.3047, 0.8121], ["Y", 0.8855, 0.5946, 0.8839], ["Y", 0.9661, 0.1913, 0.7456], ["O", 0.6207, 0.8001, 0.6768], ["Y", 0.4234, 0.3026, 0.8186], ["O", 0.9787, 0.0099, 0.911], ["O", 0.9077, 0.5278, 0.671], ["Al", 0.0475, 0.489, 0.6954], ["O", 0.7321, 0.5012, 0.9423], ["O", 0.3748, 0.7887, 0.7737], ["O", 0.8834, 0.3648, 0.9843], ["O", 0.5088, 0.4907, 0.6128], ["Y", 0.3291, 0.9867, 0.8807], ["Y", 0.521, 0.2885, 0.6385], ["O", 0.2024, 0.1243, 0.6425], ["O", 0.9473, 0.2784, 0.6162], ["O", 0.9892, 0.798, 0.9601], ["O", 0.8031, 0.3065, 0.7429], ["Y", 0.5995, 0.0264, 0.8151], ["Y", 0.6047, 0.8064, 0.8942], ["Y", 0.7354, 0.9783, 0.6853], ["Al", 0.1047, 0.7777, 0.8198], ["Y", 0.8641, 0.3333, 0.5558], ["Al", 0.54, 0.1455, 0.7282], ["Y", 0.2699, 0.9771, 0.7737], ["O", 0.4548, 0.9722, 0.4781], ["O", 0.5831, 0.2119, 0.7815], ["O", 0.6886, 0.4752, 0.5515], ["Al", 0.8876, 0.8858, 0.9307], ["O", 0.0565, 0.886, 0.6297], ["O", 0.1388, 0.0884, 0.7396], ["O", 0.3894, 0.0801, 0.8216], ["O", 0.8876, 0.8766, 0.4533], ["Al", 0.6553, 0.5754, 0.8129], ["O", 0.0614, 0.3281, 0.7017], ["O", 0.5814, 0.6207, 0.8624], ["O", 0.9393, 0.5194, 0.4843], ["O", 0.0698, 0.2283, 0.9612], ["O", 0.2989, 0.4567, 0.9603], ["Al", 0.1191, 0.157, 0.5118], ["Y", 0.116, 0.5355, 0.5305], ["Y", 0.3899, 0.6573, 0.8302], ["O", 0.1965, 0.641, 0.8145], ["O", 0.4016, 0.8059, 0.8732], ["Y", 0.7951, 0.6275, 0.5315], ["O", 0.1292, 0.6195, 0.4551], ["Y", 0.2568, 0.2342, 0.7043], ["O", 0.4333, 0.9756, 0.5914], ["O", 0.9067, 0.0415, 0.5585], ["O", 0.0939, 0.8221, 0.7651], ["O", 0.0523, 0.4754, 0.878], ["Y", 0.3288, 0.5697, 0.6356], ["O", 0.6146, 0.1329, 0.4565], ["O", 0.3942, 0.0622, 0.7219], ["O", 0.3069, 0.7598, 0.481], ["O", 0.5231, 0.4864, 0.7966], ["O", 0.5938, 0.3174, 0.8691], ["O", 0.9097, 0.0088, 0.7828], ["Y", 0.2434, 0.2733, 0.5887], ["O", 0.8033, 0.7718, 0.9052], ["Y", 0.8343, 0.8165, 0.7858], ["O", 0.6615, 0.4743, 0.6763], ["Y", 0.9782, 0.0843, 0.843], ["O", 0.4602, 0.2931, 0.7111], ["Y", 0.5677, 0.8116, 0.6054], ["O", 0.6358, 0.1596, 0.6799], ["O", 0.165, 0.9216, 0.8392], ["Y", 0.511, 0.7701, 0.4931], ["Y", 0.7553, 0.6546, 0.6926], ["O", 0.9571, 0.7317, 0.8352], ["O", 0.046, 0.0379, 0.4805], ["O", 0.7465, 0.6466, 0.6144], ["O", 0.6959, 0.6439, 0.7625], ["Al", 0.7856, 0.9368, 0.5651], ["Y", 0.9805, 0.6785, 0.6161], ["O", 0.3787, 0.3783, 0.4532], ["Y", 0.0499, 0.8948, 0.5394], ["O", 0.5429, 0.0149, 0.8901], ["Y", 0.2159, 0.6783, 0.7357], ["O", 0.1321, 0.6201, 0.9857], ["O", 0.5111, 0.5604, 0.4765], ["Y", 0.0032, 0.0948, 0.6192], ["O", 0.1412, 0.5973, 0.6655], ["O", 0.9752, 0.2678, 0.8121], ["O", 0.8767, 0.7998, 0.5567], ["O", 0.5346, 0.6915, 0.9532], ["O", 0.3862, 0.8687, 0.9827], ["O", 0.2268, 0.0128, 0.9511], ["Y", 0.2651, 0.9268, 0.628], ["O", 0.2807, 0.4761, 0.5653], ["Y", 0.1919, 0.3706, 0.9085], ["Y", 0.4813, 0.4767, 0.5422], ["Y", 0.5241, 0.4739, 0.7272], ["O", 0.4438, 0.2534, 0.5699]]}, "structure_after_r2scan": {"lattice_angstrom": [[10.88, 0.0, 0.0], [0.0, 10.88, 0.0], [0.0, 0.0, 31.166]], "sites_fractional": [["Si", 0.9798, 0.9803, 0.4353], ["Si", 0.2736, 0.2693, 0.438], ["Si", 0.0045, 0.5345, 0.4361], ["Si", 0.2334, 0.7208, 0.4375], ["Si", 0.5137, 0.0298, 0.4354], ["Si", 0.7286, 0.228, 0.4453], ["Si", 0.4707, 0.4822, 0.4335], ["Si", 0.7724, 0.7802, 0.4329], ["Si", 0.1168, 0.376, 0.3983], ["Si", 0.3751, 0.1333, 0.3912], ["Si", 0.1278, 0.8725, 0.3953], ["Si", 0.3665, 0.6202, 0.3895], ["Si", 0.6283, 0.3738, 0.3978], ["Si", 0.8676, 0.1268, 0.3963], ["Si", 0.6227, 0.8843, 0.3928], ["Si", 0.8738, 0.6361, 0.3894], ["Si", 0.9976, 0.2492, 0.3517], ["Si", 0.2504, 0.9998, 0.3502], ["Si", 0.0052, 0.7551, 0.3477], ["Si", 0.2412, 0.4931, 0.3487], ["Si", 0.5056, 0.2548, 0.3492], ["Si", 0.751, 0.0034, 0.3488], ["Si", 0.4994, 0.7502, 0.3498], ["Si", 0.7483, 0.4987, 0.3504], ["Si", 0.125, 0.125, 0.3055], ["Si", 0.375, 0.375, 0.3055], ["Si", 0.125, 0.625, 0.3055], ["Si", 0.375, 0.875, 0.3055], ["Si", 0.625, 0.125, 0.3055], ["Si", 0.875, 0.375, 0.3055], ["Si", 0.625, 0.625, 0.3055], ["Si", 0.875, 0.875, 0.3055], ["Si", 0.0, 0.0, 0.2618], ["Si", 0.25, 0.25, 0.2618], ["Si", 0.0, 0.5, 0.2618], ["Si", 0.25, 0.75, 0.2618], ["Si", 0.5, 0.0, 0.2618], ["Si", 0.75, 0.25, 0.2618], ["Si", 0.5, 0.5, 0.2618], ["Si", 0.75, 0.75, 0.2618], ["Si", 0.125, 0.375, 0.2182], ["Si", 0.375, 0.125, 0.2182], ["Si", 0.125, 0.875, 0.2182], ["Si", 0.375, 0.625, 0.2182], ["Si", 0.625, 0.375, 0.2182], ["Si", 0.875, 0.125, 0.2182], ["Si", 0.625, 0.875, 0.2182], ["Si", 0.875, 0.625, 0.2182], ["Si", 0.0, 0.25, 0.1745], ["Si", 0.25, 0.0, 0.1745], ["Si", 0.0, 0.75, 0.1745], ["Si", 0.25, 0.5, 0.1745], ["Si", 0.5, 0.25, 0.1745], ["Si", 0.75, 0.0, 0.1745], ["Si", 0.5, 0.75, 0.1745], ["Si", 0.75, 0.5, 0.1745], ["Si", 0.125, 0.125, 0.1309], ["Si", 0.375, 0.375, 0.1309], ["Si", 0.125, 0.625, 0.1309], ["Si", 0.375, 0.875, 0.1309], ["Si", 0.625, 0.125, 0.1309], ["Si", 0.875, 0.375, 0.1309], ["Si", 0.625, 0.625, 0.1309], ["Si", 0.875, 0.875, 0.1309], ["Si", 0.0033, 0.9974, 0.0866], ["Si", 0.251, 0.2479, 0.0862], ["Si", 0.9961, 0.5022, 0.0874], ["Si", 0.2539, 0.7478, 0.0889], ["Si", 0.4989, 0.9992, 0.0863], ["Si", 0.752, 0.2494, 0.087], ["Si", 0.5026, 0.4992, 0.0865], ["Si", 0.7513, 0.7467, 0.085], ["Si", 0.1257, 0.3795, 0.0456], ["Si", 0.3734, 0.1227, 0.0401], ["Si", 0.1321, 0.8699, 0.0447], ["Si", 0.3757, 0.6245, 0.0442], ["Si", 0.631, 0.3782, 0.0421], ["Si", 0.8777, 0.1217, 0.043], ["Si", 0.6194, 0.8678, 0.0422], ["Si", 0.8724, 0.6188, 0.039], ["Si", 0.9855, 0.2722, 0.0034], ["Si", 0.2748, 0.9667, 0.9985], ["Si", 0.0295, 0.725, 0.0026], ["Si", 0.234, 0.5196, 0.0015], ["Si", 0.523, 0.2351, 0.0014], ["Si", 0.7259, 0.0165, 0.003], ["Si", 0.4786, 0.757, 0.997], ["Si", 0.7714, 0.4705, 0.9915], ["O", 0.3721, 0.5869, 0.7062], ["O", 0.299, 0.3457, 0.6462], ["O", 0.7839, 0.2663, 0.4907], ["O", 0.755, 0.1233, 0.8531], ["Al", 0.0933, 0.0942, 0.9302], ["O", 0.7215, 0.9311, 0.6176], ["O", 0.2283, 0.8523, 0.6989], ["O", 0.665, 0.8416, 0.8276], ["O", 0.6969, 0.3264, 0.6119], ["O", 0.2459, 0.3356, 0.7815], ["O", 0.7608, 0.9728, 0.9543], ["Y", 0.4401, 0.8313, 0.7113], ["Y", 0.0863, 0.4336, 0.8053], ["O", 0.34, 0.4312, 0.8707], ["Y", 0.4903, 0.0605, 0.5409], ["O", 0.7058, 0.719, 0.4741], ["Al", 0.659, 0.4898, 0.6109], ["Y", 0.0293, 0.911, 0.706], ["O", 0.9361, 0.515, 0.5681], ["Y", 0.5109, 0.461, 0.914], ["O", 0.3771, 0.755, 0.6382], ["Y", 0.6375, 0.1548, 0.9112], ["O", 0.1061, 0.703, 0.5625], ["O", 0.9023, 0.0696, 0.6845], ["Y", 0.8047, 0.314, 0.6717], ["O", 0.5008, 0.2841, 0.9525], ["O", 0.0506, 0.5348, 0.7469], ["O", 0.5023, 0.6735, 0.5522], ["O", 0.6296, 0.9086, 0.5394], ["O", 0.629, 0.1281, 0.9884], ["O", 0.597, 0.9772, 0.7438], ["O", 0.1511, 0.0571, 0.5571], ["O", 0.2371, 0.1969, 0.4814], ["O", 0.852, 0.8067, 0.7111], ["O", 0.0628, 0.2895, 0.5358], ["O", 0.7723, 0.4889, 0.8326], ["O", 0.1597, 0.165, 0.8851], ["Y", 0.7398, 0.2948, 0.8117], ["Y", 0.8699, 0.586, 0.884], ["Y", 0.9515, 0.1787, 0.7455], ["O", 0.6062, 0.7894, 0.6777], ["Y", 0.4069, 0.2915, 0.8202], ["O", 0.9703, 0.0049, 0.911], ["O", 0.8908, 0.5136, 0.671], ["Al", 0.0319, 0.4773, 0.6949], ["O", 0.7238, 0.4974, 0.9428], ["O", 0.3605, 0.7762, 0.7733], ["O", 0.8805, 0.3657, 0.9843], ["O", 0.4954, 0.4822, 0.612], ["Y", 0.315, 0.9745, 0.8809], ["Y", 0.5073, 0.2817, 0.6386], ["O", 0.1887, 0.112, 0.6424], ["O", 0.9324, 0.2649, 0.6169], ["O", 0.9814, 0.7965, 0.9611], ["O", 0.7887, 0.2947, 0.743], ["Y", 0.5837, 0.0173, 0.8153], ["Y", 0.5932, 0.7984, 0.8943], ["Y", 0.7218, 0.9668, 0.6853], ["Al", 0.0892, 0.7664, 0.8196], ["Y", 0.8535, 0.3233, 0.5566], ["Al", 0.526, 0.1346, 0.7279], ["Y", 0.2535, 0.9643, 0.7741], ["O", 0.4519, 0.9705, 0.4782], ["O", 0.5659, 0.2027, 0.7814], ["O", 0.6766, 0.4698, 0.5509], ["Al", 0.8786, 0.8807, 0.9311], ["O", 0.0446, 0.8744, 0.6283], ["O", 0.1246, 0.0763, 0.7392], ["O", 0.3742, 0.068, 0.8217], ["O", 0.8825, 0.8719, 0.4523], ["Al", 0.6405, 0.565, 0.8133], ["O", 0.0482, 0.3169, 0.7021], ["O", 0.569, 0.6119, 0.8628], ["O", 0.9353, 0.5179, 0.4823], ["O", 0.0611, 0.2254, 0.9607], ["O", 0.2939, 0.4584, 0.959], ["Al", 0.109, 0.1493, 0.5114], ["Y", 0.1054, 0.5254, 0.5302], ["Y", 0.3748, 0.6452, 0.8308], ["O", 0.1814, 0.6303, 0.8142], ["O", 0.3895, 0.7952, 0.873], ["Y", 0.7892, 0.6132, 0.5273], ["O", 0.1259, 0.6184, 0.4544], ["Y", 0.241, 0.2206, 0.7032], ["O", 0.4226, 0.9616, 0.5922], ["O", 0.8942, 0.0263, 0.5585], ["O", 0.0816, 0.8126, 0.7651], ["O", 0.0382, 0.4677, 0.8776], ["Y", 0.3133, 0.5582, 0.6352], ["O", 0.6129, 0.1305, 0.4556], ["O", 0.3814, 0.0474, 0.7216], ["O", 0.303, 0.7599, 0.4804], ["O", 0.5095, 0.475, 0.7972], ["O", 0.5767, 0.3074, 0.8697], ["O", 0.8937, 0.9988, 0.783], ["Y", 0.2326, 0.262, 0.5881], ["O", 0.7943, 0.7667, 0.9054], ["Y", 0.8179, 0.806, 0.7852], ["O", 0.6427, 0.4602, 0.6771], ["Y", 0.9605, 0.0755, 0.843], ["O", 0.4433, 0.2788, 0.7104], ["Y", 0.5552, 0.7961, 0.6061], ["O", 0.6235, 0.1508, 0.6799], ["O", 0.1518, 0.9088, 0.8394], ["Y", 0.5055, 0.7663, 0.4935], ["Y", 0.7388, 0.6414, 0.693], ["O", 0.9411, 0.7211, 0.8341], ["O", 0.0385, 0.03, 0.4806], ["O", 0.7311, 0.6366, 0.6159], ["O", 0.6814, 0.6354, 0.7635], ["Al", 0.7743, 0.9205, 0.5653], ["Y", 0.964, 0.6664, 0.6154], ["O", 0.3741, 0.3762, 0.4537], ["Y", 0.0393, 0.8844, 0.5397], ["O", 0.5283, 0.0057, 0.8903], ["Y", 0.202, 0.6658, 0.7355], ["O", 0.1282, 0.6197, 0.9857], ["O", 0.5085, 0.5567, 0.4764], ["Y", 0.9903, 0.0824, 0.6189], ["O", 0.1241, 0.5846, 0.6643], ["O", 0.9585, 0.2568, 0.8119], ["O", 0.8652, 0.7842, 0.5562], ["O", 0.5266, 0.69, 0.9541], ["O", 0.3807, 0.8682, 0.983], ["O", 0.2177, 0.0097, 0.9516], ["Y", 0.2529, 0.914, 0.6283], ["O", 0.2686, 0.4638, 0.5649], ["Y", 0.1797, 0.3672, 0.9091], ["Y", 0.4682, 0.4723, 0.5413], ["Y", 0.5052, 0.4592, 0.728], ["O", 0.4323, 0.2392, 0.5709]]}, "definitions": "The barrier for holes is the channel's valence edge less the insulator's, and that for electrons is the insulator's conduction edge less the channel's. By our own rule, the glass's valence edge passes over one filled level for every 20 anions, which in oxides usually puts it 0.2 to 0.7 eV under the highest, and with nitrogen can put it further. Its conduction edge passes over up to as many empty levels that are spread over fewer than ten atoms.", "run_times": ["r²SCAN and HSE06 on the channel's crystal in our DFT code (8 atoms): 26 s on 16 vCPUs (Intel Xeon).", "melt, quench and vibrations of the glass with PET-MAD, 6 runs (100 atoms): 1,628 to 1,835 s each on 4 vCPUs (AMD EPYC, Intel Xeon).", "r²SCAN relaxation of the glass in our DFT code, 6 runs (100 atoms): 88 to 340 s each on 16 vCPUs (AMD EPYC, Intel Xeon).", "levels of the glass in our DFT code, once with HSE06 and twice with dielectric-dependent PBE0, 6 runs (100 atoms): 212 to 380 s each on 16 vCPUs (AMD EPYC, Intel Xeon).", "melt and quench of the insulator on the channel with PET-MAD, 10 runs (219 atoms): 498 to 783 s each on 16 vCPUs (Intel Xeon).", "r²SCAN relaxation of the stack in our DFT code, 10 runs (219 atoms): 92 to 165 s each on 16 vCPUs (AMD EPYC, Intel Xeon)."]}